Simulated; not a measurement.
{"what": "Decomposition of CH3CHCHC(CH3)O in the gas", "formula": "C5H8O", "about": "The first step by which one uncharged molecule falls into two, in the gas, which competes with atomic layer deposition. Routes of several steps, chains of radicals, reactions between molecules and those on surfaces weren't searched, and any of them can be far faster. The molecule is a precursor, a co-reactant or a possible by-product of a cycle that deposits a conductor, and may never have been made. Formulas show which atoms are joined, and no multiple bonds.", "method": {"program": "The DFT code, in Gaussian basis sets, with all electrons and scalar relativity (X2C), but for the values that are marked as in plane waves.", "search": "The learned potential OrbMol-v2 searched each species' shapes, conformers and spins. It also ranked the breaking of every bond outside a ring, and the usual eliminations, in which an atom or group moves through a ring of up to six to another that then leaves. It sought the saddles of up to six with low products. DFT followed the loss of each ligand from a metal, and what the potential found likeliest of the rest. Retro-ene steps, those that break two bonds of a ring, and most within one alkyl group weren't searched.", "structures": "The lowest few forms of each low spin, and the saddles, were relaxed in PBE0-D3(BJ), which also gave the harmonic vibrations. That used x2c-TZVPPall on C and H, and the energies' basis on other atoms.", "energies": "Single points on those structures, each with a search for lower electronic states, in x2c-TZVPPall (quadruple zeta from K on) with added diffuse functions, and with no counterpoise correction. Open shells are unrestricted, and so is a singlet where that lowers it. Each species has the spin that is lowest in ωB97M-V, which is the main method, and a saddle has the molecule's. ωB97M(2) is a double hybrid, which can fail badly for a partly filled d shell.", "CCSD(T)": "On restricted Hartree–Fock orbitals, in x2c-TZVPPall, plus MP2's change on going to x2c-QZVPPall with added diffuse functions. Hf to Hg instead have cc-pwCVTZ-PP and cc-pwCVQZ-PP, with core potentials. The valence is correlated, with any shells just under it. It isn't extrapolated to a complete basis.", "plane_waves": "Four functionals that are used on metals' surfaces are shown for comparison, and enter no rate. They are PAW single points on the same structures and spins, with 10 Å or more between periodic images, and cutoffs centred on 510 or 570 eV. RPBE has no dispersion, and optB88-vdW is close kin to rev-vdW-DF2, so their agreement shows little.", "thermal_terms": "An ideal gas of rigid rotors with unscaled harmonic vibrations, in one conformer. The entropy of modes under about 100 cm⁻¹ is damped by Grimme's formula. All the methods share these terms, and the spin–orbit shift.", "charges_and_bond_orders": "Intrinsic charges come from the DFT code's own form of intrinsic atomic orbitals, and bond orders are Wiberg–Mayer indices in similar orbitals.", "rates": "A channel with a saddle has transition-state theory's rate, with no tunnelling. One without is a rough ceiling, as no path was calculated: the equilibrium constant, times the rate at which its products would rejoin at every collision of hard spheres 5 Å across. That ceiling and kT/h cap every channel. A barrier to rejoining, a change of spin or the need to line up can make the real rate lower by powers of ten. Each is then slowed to 100 Pa of N2 by Lindemann and Hinshelwood's formula, with strong collisions and harmonic states. They're forward rates alone, and an error of 10 kJ/mol changes one 8-fold at 300 °C. The shared entropies' error can be tenfold too, and isn't in the spread."}, "check_against_measurements": "On 36 measured main-group bond enthalpies (nearly all to H, halogens or alkyls, and none of them to Ga or In), ωB97M-V is off by a mean of 10 kJ/mol (3.1%), and passes the marks that were set beforehand. Against 5 measured rates of silanes' and aluminium alkyls' eliminations at high pressure, the rates were off by a mean factor of 18.1 in ωB97M-V, 19.8 in PBE0-D3(BJ) and 86.0 in r²SCAN-D4. As free-energy barriers, in ωB97M-V, 8 differences between them of over 0.2 eV (0.68 on average) were 29% off, and 100% had the right sign. So ωB97M-V missed our pass mark (tenfold, with differences under 50% off and 85% right in sign). No transition metal's rate was checked, nor the slowing at low pressure.", "searched": {"starts_of_the_molecule": 32, "channels_ranked_by_the_learned_potential": 9, "saddles_sought": 0, "saddles_that_it_found": 0}, "doubts": ["A molecule with a ring or a multiple bond often falls apart fastest by a shift of hydrogen, a retro-ene step or its ring's opening, which the total lacks."], "channels": [{"reaction": "CH3CHCHC(CH3)O → CH3CHCHCO + CH3", "how": "a covalent bond breaks", "products_less_the_molecule": {"enthalpy_at_298_K_kJ_per_mol": {"ωB97M-V": 353.0, "PBE0-D3(BJ)": 339.3, "r²SCAN-D4": 313.0, "ωB97M(2)": 360.6, "CCSD(T)": 358.4}, "agreement": "They agree on its sign, and span 48 kJ/mol, or 13% of ωB97M-V's.", "the_same_in_plane_waves": {"rev-vdW-DF2": 336.2, "r²SCAN+rVV10": 315.2, "optB88-vdW": 330.1, "RPBE": 301.6}, "PBE0-D3(BJ)_entropy_at_298_K_and_1_bar_J_per_mol_K": 177}, "ceiling_on_the_forward_rate_at_300_°C": {"log10_per_s_in_100_Pa_of_N2": {"ωB97M-V": -12.9, "PBE0-D3(BJ)": -11.6, "r²SCAN-D4": -9.2, "ωB97M(2)": -13.6, "CCSD(T)": -13.4}, "in_ωB97M-V": {"at_high_pressure": {"log10_per_s": -12.9, "Arrhenius_energy_kJ_per_mol": 353, "log10_of_the_prefactor_per_s": 19.3}, "log10_of_the_share_of_10_Pa_of_this_reactant_that_this_step_alone_would_split_at_equilibrium": -9.4}}}, {"reaction": "CH3CHCHC(CH3)O → CH3C(O)CHCHCH2 + H", "how": "a covalent bond breaks", "products_less_the_molecule": {"enthalpy_at_298_K_kJ_per_mol": {"ωB97M-V": 352.6, "PBE0-D3(BJ)": 337.4, "r²SCAN-D4": 328.7, "ωB97M(2)": 357.6, "CCSD(T)": 356.3}, "agreement": "They agree on its sign, and span 29 kJ/mol, or 8% of ωB97M-V's.", "the_same_in_plane_waves": {"rev-vdW-DF2": 343.9, "r²SCAN+rVV10": 329.0, "optB88-vdW": 339.8, "RPBE": 322.9}, "PBE0-D3(BJ)_entropy_at_298_K_and_1_bar_J_per_mol_K": 116}, "ceiling_on_the_forward_rate_at_300_°C": {"log10_per_s_in_100_Pa_of_N2": {"ωB97M-V": -15.4, "PBE0-D3(BJ)": -14.1, "r²SCAN-D4": -13.3, "ωB97M(2)": -15.9, "CCSD(T)": -15.8}, "in_ωB97M-V": {"at_high_pressure": {"log10_per_s": -15.4, "Arrhenius_energy_kJ_per_mol": 354, "log10_of_the_prefactor_per_s": 16.8}, "log10_of_the_share_of_10_Pa_of_this_reactant_that_this_step_alone_would_split_at_equilibrium": -11.0}}}], "these_channels_together": {"conditions": "10 Pa of the vapour in 100 Pa of N2. In ωB97M-V at 300 °C the fastest is CH3CHCHC(CH3)O → CH3CHCHCO + CH3, which has only a ceiling. It's for single molecules, with no oligomer counted.", "fastest_of_them_at_300_°C": "the same in every method", "log10_of_the_ceiling_on_the_forward_rate_per_s": {"100 °C": {"ωB97M-V": -30.1, "PBE0-D3(BJ)": -28.2, "r²SCAN-D4": -24.5, "ωB97M(2)": -31.1, "CCSD(T)": -30.8}, "200 °C": {"ωB97M-V": -19.7, "PBE0-D3(BJ)": -18.2, "r²SCAN-D4": -15.2, "ωB97M(2)": -20.5, "CCSD(T)": -20.3}, "300 °C": {"ωB97M-V": -12.9, "PBE0-D3(BJ)": -11.6, "r²SCAN-D4": -9.2, "ωB97M(2)": -13.6, "CCSD(T)": -13.4}, "400 °C": {"ωB97M-V": -8.1, "PBE0-D3(BJ)": -7.0, "r²SCAN-D4": -5.0, "ωB97M(2)": -8.7, "CCSD(T)": -8.5}}, "spread_across_methods_in_powers_of_ten": {"100 °C": 6.7, "200 °C": 5.2, "300 °C": 4.3, "400 °C": 3.7}, "°C_at_which_the_ceiling_on_the_forward_rate_reaches_0.01_per_s": {"ωB97M-V": 595, "PBE0-D3(BJ)": 560, "r²SCAN-D4": 495, "ωB97M(2)": 615, "CCSD(T)": 605}, "°C_at_which_CH3CHCHC(CH3)O → CH3CHCHCO + CH3_alone_would_split_1%_of_10_Pa_of_its_reactant_at_equilibrium": {"ωB97M-V": 790, "PBE0-D3(BJ)": 750, "r²SCAN-D4": 670, "ωB97M(2)": "over 800", "CCSD(T)": "over 800"}}, "species": [{"species": "CH3CHCHC(CH3)O", "spin_in_ωB97M-V": "singlet", "in_PBE0-D3(BJ)": {"bond_lengths_Å": {"C–H": [1.09], "C–C": [1.33, 1.47, 1.49, 1.51], "C–O": [1.21]}, "dipole_moment_D": 4.01, "highest_filled_level_eV": -7.18, "orbital_gap_eV": 5.74, "zero_point_energy_kJ_per_mol": 309.3, "entropy_at_298_K_J_per_mol_K": 345, "atoms_Å": "C 0.000 0.000 0.000; H -0.097 1.022 -0.378; H -0.447 -0.682 -0.724; H -0.582 -0.043 0.925; C 1.424 -0.330 0.261; H 1.941 0.306 0.974; C 2.091 -1.332 -0.310; H 1.604 -1.986 -1.028; C 3.504 -1.662 -0.053; C 4.290 -0.827 0.925; H 4.320 0.218 0.607; H 5.303 -1.216 0.985; H 3.831 -0.854 1.915; O 4.018 -2.599 -0.627"}}, {"species": "CH3C(O)CHCHCH2", "spin_in_ωB97M-V": "doublet", "in_PBE0-D3(BJ)": {"bond_lengths_Å": {"C–H": [1.08, 1.09], "C–C": [1.36, 1.39, 1.46, 1.51], "C–O": [1.22]}, "atoms_Å": "C 0.000 0.000 0.000; H 0.566 0.861 -0.331; H -1.018 0.169 0.332; C 0.544 -1.252 0.001; H 1.566 -1.396 -0.336; C -0.135 -2.394 0.414; H -1.160 -2.312 0.762; C 0.493 -3.709 0.396; C -0.347 -4.867 0.866; H -1.241 -4.963 0.245; H -0.687 -4.698 1.891; H 0.231 -5.787 0.819; O 1.642 -3.865 0.017"}}, {"species": "H", "spin_in_ωB97M-V": "doublet"}, {"species": "CH3", "spin_in_ωB97M-V": "doublet", "in_PBE0-D3(BJ)": {"bond_lengths_Å": {"C–H": [1.08]}, "atoms_Å": "C 0.000 0.000 0.000; H 0.208 0.568 0.894; H -0.318 -1.029 0.076; H 0.110 0.460 -0.970"}}, {"species": "CH3CHCHCO", "spin_in_ωB97M-V": "doublet", "in_PBE0-D3(BJ)": {"bond_lengths_Å": {"C–H": [1.08, 1.09, 1.1], "C–C": [1.33, 1.41, 1.48], "C–O": [1.16]}, "atoms_Å": "C 0.000 0.000 0.000; H 0.458 0.105 0.991; H 0.667 -0.610 -0.608; H -0.925 -0.573 0.144; C -0.254 1.319 -0.630; H 0.021 1.493 -1.660; C -0.909 2.368 0.043; H -1.098 3.317 -0.447; C -1.355 2.322 1.300; O -1.746 2.300 2.392"}}], "relaxed_again_in_plane_waves": {"method": "From the same search, relaxed in rev-vdW-DF2 with the spin held, and with vibrations by finite differences. Its entropy is harmonic, at 1 bar, with softer modes raised to 50 cm⁻¹.", "species": [{"species": "CH3CHCHC(CH3)O", "in_rev-vdW-DF2": {"spin": "singlet", "entropy_at_298_K_J_per_mol_K": 350, "wavenumbers_cm⁻¹_(imaginary_as_negative)": "104 115 176 187 208 358 488 537 542 782 783 928 972 973 1006 1028 1102 1236 1263 1291 1335 1361 1420 1424 1428 1433 1646 1663 2933 2951 2976 3010 3025 3048 3060 3064"}}]}, "run_times": ["search over shapes, conformers and spins, with the learned potential OrbMol-v2, 4 runs (4 to 14 atoms): 16 to 32 s each on 4 vCPUs (AMD EPYC).", "rev-vdW-DF2 relaxations and vibrations in plane waves, in the DFT code (14 atoms): 998 s on 8 vCPUs (AMD EPYC).", "single points in four functionals in plane waves, in the DFT code, 6 runs (1 to 14 atoms): 67 to 236 s each on 8 vCPUs (AMD EPYC).", "PBE0-D3(BJ) relaxations and vibrations, in the DFT code, 5 runs (1 to 14 atoms): 3 to 110 s each on 4 vCPUs (AMD EPYC).", "single points in four functionals, with PBE0's charges and bond orders, in the DFT code, 5 runs (1 to 14 atoms): 4 to 51 s each on 4 vCPUs (AMD EPYC).", "survey of the ways to fall apart, with the learned potential OrbMol-v2 (14 atoms): 39 s on 4 vCPUs (AMD EPYC).", "CCSD(T) in a triple-zeta basis, and MP2 in a quadruple-zeta one, in the DFT code, 2 runs (13 to 14 atoms): 29 to 188 s each on 16 vCPUs (AMD EPYC).", "CCSD(T) in a triple-zeta basis, and MP2 in a quadruple-zeta one, in the DFT code, 2 runs (1 to 4 atoms): 2 to 4 s each on 4 vCPUs (AMD EPYC).", "CCSD(T) in a triple-zeta basis, and MP2 in a quadruple-zeta one, in the DFT code (10 atoms): 133 s on 8 vCPUs (AMD EPYC)."]}